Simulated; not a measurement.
{"formula": "Mg0.65Zn0.35WO4", "space_group": "P2/c", "property": "random alloy", "of": {"alloy": "Mg1-xZnxWO4", "x": 0.35}, "method": {"name": "r²SCAN on a special quasirandom cell of 120 atoms, at 0 K and without the entropy of mixing; the gap is HSE06's without spin–orbit coupling, self-consistent on one k-point, plus what a dense mesh adds in the end members, and with degenerate band edges averaged", "program": "The DFT code, and icet 4.0 for the arrangement", "known_error": "In our tests on 35 oxides of early transition metals to which it gave over 4 eV, HSE06's gap was always wider than the measured one, mostly an edge of absorption, by 1.0 eV on average; in 15 alloys, mostly of tetrahedral semiconductors, its bowing was 0.2 eV off on average."}, "notes": ["A point with no name holds a band edge of an end member, and in the alloy may lie on a valley's slope.", "In our tests two codes' mixing energies differed by up to 1.3 meV per atom, which here would be 0.03 eV in the interaction parameter.", "The distances are means over each shared site's 6 nearest atoms.", "The formation energy is relative to hcp Mg, hcp Zn, bcc W and O₂ molecules.", "Coordinates of k are in the reciprocal axes of the conventional cell."], "structure": {"cell": {"a": 4.682, "b": 5.699, "c": 4.92, "beta": 90.5}, "sites": [[{"Mg": 0.65, "Zn": 0.35}, "2e", 0, 0.1741, 0.25], ["W", "2f", 0.5, 0.6828, 0.25], ["O", "4g", 0.2433, 0.1233, 0.5988], ["O", "4g", 0.2838, 0.393, 0.0636]], "relaxed_in": "r²SCAN", "starting_structure": "one between the relaxed MgWO4 and ZnWO4, both begun in the structure of MgWO4, which is a measured one from the Crystallography Open Database"}, "values": {"band_gap_eV": 4.68, "band_gap_with_spin_orbit_eV": 4.67, "gap_type": "indirect", "valence_top_at": "near k = (0.31, 0, −0.3)", "conduction_bottom_at": "zone-boundary point k = (0, 0.5, 0)", "least_direct_gap_eV": 4.74, "gaps_to_the_conduction_edge_at_other_points_eV": {"near k = (0.26, 0.36, −0.25)": 4.92, "Γ": 5.0, "near k = (0.4, 0.29, 0.11)": 5.01, "near k = (0.24, 0.5, 0.39)": 5.06}, "bowing_at_this_x_eV": 0.2, "end_members_gaps_in_this_structure_eV": {"MgWO4": 4.87, "ZnWO4": 4.41}, "mixing_energy_meV_per_atom": -0.3, "interaction_parameter_eV_per_shared_site": -0.007, "formation_energy_eV_per_atom": -2.475, "density_g_per_cm3": 7.25, "volume_Å3_per_atom": 10.94, "volume_above_vegards_law_percent": 0.0, "mean_nearest_neighbour_distances_Å": {"Mg–O": 2.09, "Zn–O": 2.11}}, "ground_state": {"method": "r²SCAN", "program": "dft", "energy_above_hull_meV_per_atom": 0}, "notes_on_the_results": {"notes": ["The structure is the supercell's average, in MgWO4's symmetry, and the atoms lie up to 0.05 Å from its sites. A learned potential took the relaxation's first steps, and DFT finished it."]}, "run_times": {"this_property": ["r²SCAN single point, 3 runs (12 atoms): from 8 s (300 k-points) to 19 s (72 k-points, spin-polarised) on 4 vCPUs, summing to 39 s.", "r²SCAN relaxation (12 atoms, 72 k-points, 7 steps): 10 s on 4 vCPUs (Intel Xeon 6975P-C).", "r²SCAN single point with band energies, 3 runs (12 atoms, 72 k-points): from 5 s (bands at 30 k-points) to 30 s (bands at 163 k-points) on 4 vCPUs, summing to 40 s.", "r²SCAN+SOC single point with band energies (12 atoms, 48 k-points, bands at 14 k-points): 18 s on 4 vCPUs (Intel Xeon Platinum 8488C).", "The learned potential PET-MAD, first guess at the structure, which DFT may not use (12 atoms): 11 s on 4 vCPUs (AMD EPYC).", "r²SCAN single point, 4 runs (12 atoms): from 7 s (80 k-points) to 13 s (72 k-points, spin-polarised) on 4 vCPUs (AMD EPYC), summing to 39 s.", "r²SCAN relaxation (12 atoms, 72 k-points, 7 steps): 11 s on 4 vCPUs (AMD EPYC).", "r²SCAN relaxation (120 atoms, 2×2×2 k-mesh, 5 steps): 65 s on 16 vCPUs (AMD EPYC).", "r²SCAN single point with band energies, 2 runs: 7 s (12 atoms, 72 k-points, bands at 139 k-points) and 44 s (120 atoms, 1 k-point, bands at 12 k-points) on 16 vCPUs (AMD EPYC).", "r²SCAN single point with band energies, 4 runs (12 atoms): from 6 s (72 k-points, bands at 15 k-points) to 8 s (72 k-points, bands at 49 k-points) on 4 vCPUs (AMD EPYC), summing to 26 s.", "The learned potential PET-MAD, relaxations of the shaken end members, with the choice of their supercell (120 atoms): 54 s on 4 vCPUs (Intel Xeon).", "HSE06 single point with band energies, 4 runs (12 atoms, bands at 9 k-points): from 12 s (48 k-points) to 15 s (10 k-points) on 16 vCPUs (AMD EPYC), summing to 55 s.", "icet and the learned potential PET-MAD, search for a special quasirandom structure, and its relaxation to start DFT from (120 atoms): 89 s on 4 vCPUs (Intel Xeon).", "r²SCAN+SOC single point with band energies, 2 runs (12 atoms, 10 k-points, bands at 9 k-points): 11 to 12 s each on 4 vCPUs (AMD EPYC).", "HSE06 single point with unfolded bands (120 atoms, 1 k-point, bands at 9 k-points): 57 min on 16 vCPUs (AMD EPYC).", "Together these used 16 vCPU-hours.", "Of these, the runs added for a random alloy's supercell (methods run: r²SCAN, a learned potential, HSE06, r²SCAN+SOC) used 16 vCPU-hours.", "A calculation may also rest on runs that weren't added for it.", "Its runs, timed or not, include those on its pure end members."]}}